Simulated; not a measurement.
{"formula": "Gd2Ni2O5", "space_group": "P4/mmm", "property": "phonon spectrum", "method": {"name": "harmonic phonons by finite displacements in r²SCAN+U", "program": "Our DFT code for the forces and phonopy 4.13 for the interpolation, with our own scripts for the force constants and sums", "known_error": "In our tests of r²SCAN, 11 of 136 crystals with a measured structure had an imaginary mode, and in 7 crystals whose lowest mode was at 20i to 73i cm⁻¹, VASP's lay within 9 cm⁻¹ of it."}, "notes": ["The force constants are from frozen waves at 8 distinct wavevectors, on a superlattice that is at least 10 Å across.", "Its magnetic state has less symmetry than its space group, as has any distortion that comes with it, which can split modes, and where it makes two kinds of one named point, the softer is listed.", "The LO–TO splitting is from Born charges and ε∞ found by perturbation theory in our DFT code with PBEsol+U, on the crystal as relaxed in PBEsol+U, with a U of 6.2 eV on Ni, so the longitudinal modes and the highest frequency are less sure than the rest.", "The optical frequencies at Γ are without the shift of the longitudinal modes.", "The zone's boundary is listed only where a wave doubles the cell.", "The dispersion's lines are in the reciprocal axes of the conventional cell, and run from Γ up to the wave that doubles the primitive cell. A point with * is interpolated, which is least sure for the lowest branches, and can make a real mode imaginary. At ζ = 0 the longitudinal modes have their shift for that direction.", "A negative frequency is an imaginary one.", "The remaining notes are on the crystal's structure and ground state.", "In our tests on oxides, the gap in r²SCAN with a U missed measured ones by 0.5 eV on average, and was about as often too wide as too narrow.", "r²SCAN+U can choose the wrong magnetic order, or give one to a crystal that really has none."], "caution": "Some of these results are doubtful; see the notes after them.", "values": {"has_imaginary_modes": true, "most_imaginary_frequency_cm-1": -231, "most_imaginary_at": "A", "highest_frequency_cm-1": 751, "optical_frequencies_at_gamma_cm-1": [-156, -156, -41, 62, 62, 91, 148, 148, 154, 154, 175, 261, 276, 288, 288, 301, 328, 328, 411, 645, 645, 649, 649, 710], "highest_longitudinal_frequency_at_gamma_cm-1": 730, "frequencies_at_zone_boundary_cm-1": {"A": [-231, -231, -200, -105, -83, -83, 38, 123, 127, 127, 174, 268, 268, 279, 299, 299, 339, 339, 341, 341, 404, 475, 490, 495, 670, 711, 751], "R": [-218, -75, -38, 37, 51, 97, 126, 133, 162, 208, 217, 224, 249, 250, 291, 294, 299, 300, 308, 308, 404, 425, 623, 640, 641, 642, 732], "M": [-215, -197, -197, -74, -57, 22, 22, 132, 132, 136, 183, 191, 191, 278, 325, 325, 328, 328, 351, 351, 381, 490, 491, 496, 667, 723, 740], "Z": [-156, -156, 38, 38, 41, 41, 104, 129, 152, 155, 155, 156, 156, 172, 256, 283, 292, 292, 322, 322, 399, 405, 647, 647, 648, 648, 735], "X": [-81, -79, -30, 51, 61, 67, 98, 124, 163, 164, 205, 220, 236, 248, 256, 258, 302, 304, 312, 354, 386, 446, 618, 639, 645, 659, 717]}, "dispersion_cm-1": {"(ζ, 0, 0)": {"ζ = 0": [-156, -72, -41, 0, 0, 0, 62, 64, 91, 148, 148, 154, 175, 197, 261, 276, 288, 301, 328, 328, 397, 411, 645, 645, 649, 701, 710], "ζ = 1/4*": [-126, -56, -47, 44, 55, 59, 85, 121, 124, 169, 171, 174, 217, 249, 253, 262, 276, 303, 319, 338, 396, 423, 632, 642, 646, 682, 715], "ζ = 1/2": [-81, -79, -30, 51, 61, 67, 98, 124, 163, 164, 205, 220, 236, 248, 256, 258, 302, 304, 312, 354, 386, 446, 618, 639, 645, 659, 717]}, "(ζ, ζ, 0)": {"ζ = 0": [-156, -72, -41, 0, 0, 0, 62, 64, 91, 148, 148, 154, 175, 197, 261, 276, 288, 301, 328, 328, 397, 411, 645, 645, 649, 701, 710], "ζ = 1/4": [-175, -50, -44, 45, 68, 84, 84, 131, 145, 156, 157, 159, 239, 261, 264, 271, 282, 283, 324, 364, 379, 455, 571, 576, 665, 719, 729], "ζ = 1/2": [-215, -197, -197, -74, -57, 22, 22, 132, 132, 136, 183, 191, 191, 278, 325, 325, 328, 328, 351, 351, 381, 490, 491, 496, 667, 723, 740]}, "(0, 0, ζ)": {"ζ = 0": [-156, -156, 0, 0, 0, 62, 62, 91, 148, 148, 154, 154, 163, 176, 261, 288, 288, 301, 328, 328, 381, 411, 645, 645, 649, 649, 730], "ζ = 1/4*": [-156, -156, 21, 21, 55, 55, 61, 123, 151, 151, 155, 155, 160, 168, 258, 290, 290, 293, 325, 325, 388, 410, 646, 646, 649, 649, 733], "ζ = 1/2": [-156, -156, 38, 38, 41, 41, 104, 129, 152, 155, 155, 156, 156, 172, 256, 283, 292, 292, 322, 322, 399, 405, 647, 647, 648, 648, 735]}}, "density_of_states": {"bin_width_cm-1": 40, "percent_of_modes": [3, 4, 4, 11, 6, 5, 10, 11, 6, 2, 3, 2, 1, 1, 2, 3, 6, 3, 4], "percent_imaginary": 14.5}, "mean_frequency_cm-1": null, "zero_point_energy_meV_per_atom": null, "vibrational_entropy_J_per_K_mol_atoms": null, "isochoric_heat_capacity_J_per_K_mol_atoms": null}, "structure": {"cell": {"a": 3.879, "c": 6.903}, "sites": [["Gd", "1a", 0, 0, 0], ["Gd", "1b", 0, 0, 0.5], ["Ni", "2h", 0.5, 0.5, 0.2757], ["O", "1c", 0.5, 0.5, 0], ["O", "4i", 0, 0.5, 0.2858]], "relaxed_in": "r²SCAN+U (U = 2.4 eV on Ni)", "starting_structure": "a calculated one from the Open Quantum Materials Database"}, "ground_state": {"method": "r²SCAN+U", "program": "our DFT code", "energy_above_hull_meV_per_atom": 276, "magnetic_order": "antiferromagnetic"}, "notes_on_the_results": {"notes": ["There are imaginary modes at 8 of the 8 wavevectors that were calculated. The lowest calculated mode is 231i cm⁻¹ at A. It has 95% of its kinetic energy on O. O moves furthest. So the crystal would distort at 0 K, unless zero-point motion prevents it. Heat can make such a structure stable, which harmonic phonons can't show.", "The sums over the modes don't count as values, since they need every mode to be real. With every imaginary mode, which is 14.5% of all, taken as a real one of the same size, the sums over the zone give a mean frequency of 290 cm⁻¹, a zero-point energy of 53.9 meV per atom, and at 298 K an entropy of 26.6 and a heat capacity of 20.5 J/(K·mol of atoms).", "The forces are those of its calculated antiferromagnetic order at 0 K."]}, "run_times": {"this_property": ["Our DFT code, r²SCAN+U single point (18 atoms, 128 k-points, spin-polarised): 70 s on 4 vCPUs (AMD EPYC).", "Our DFT code, r²SCAN+U single point, 25 runs (spin-polarised): from 40 s (18 atoms, 128 k-points) to 2.6 min (36 atoms, 64 k-points) on 16 vCPUs (AMD EPYC), summing to 32 min.", "Our DFT code, r²SCAN+U single point, 31 runs (36 atoms, spin-polarised): from 1.7 min to 4.8 min (both of those: 64 k-points) on 16 vCPUs, summing to 85 min.", "Our DFT code, PBEsol+U single point, 2 runs (18 atoms, spin-polarised): 19 s (192 k-points) and 55 s (54 k-points) on 4 vCPUs.", "Our DFT code, PBEsol+U relaxation (18 atoms, 54 k-points, spin-polarised, 7 steps): 35 s on 4 vCPUs (Intel Xeon 6975P-C).", "Our DFT code, PBEsol+U single point with band energies, 2 runs (18 atoms, 192 k-points, spin-polarised): 44 s (bands at 40 k-points) and 50 s (bands at 29 k-points) on 4 vCPUs.", "Our DFT code, PBEsol+U DFPT permittivity and Born charges with their ground state (18 atoms, 96 k-points, 384-point k-mesh for the field's response in a reduced basis, spin-polarised): 2.8 min on 16 vCPUs (AMD EPYC).", "phonopy, phonon spectrum and thermal properties from given force constants (9 atoms): 2 s on 4 vCPUs (AMD EPYC).", "phonopy, phonon density of states from given force constants (9 atoms): 2 s on 4 vCPUs (AMD EPYC).", "phonopy, phonon dispersion from given force constants (9 atoms): 2 s on 4 vCPUs (AMD EPYC).", "Together these used 32 vCPU-hours."]}}